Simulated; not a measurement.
{"formula": "Li2AlRhO4", "space_group": "C2/m", "property": "spin–orbit splittings at the band edges", "method": {"name": "r²SCAN with spin–orbit coupling", "program": "dft", "known_error": "In our tests on 11 semiconductors with no atom heavier than tellurium, r²SCAN's split-off energies were typically 5% under the measured ones (in Carrier and Wei, arXiv:cond-mat/0403409), while its gaps are usually too narrow, and its spin splittings have had only one test against measurement (Sakano et al., arXiv:1205.3005)."}, "notes": ["The bands, and so the gap, were made self-consistent with spin–orbit coupling, with no atom moved.", "The crystal has an inversion, which with time reversal keeps every level twofold, so no band's spins are split.", "Coordinates of k are in the reciprocal axes of the conventional cell.", "The remaining notes are on the crystal's structure and ground state.", "In our tests on compounds of Rh, Ir, Pd, Pt or Au with oxygen or a halogen, the gap in r²SCAN was typically 30 to 50% narrower than HSE06's, which may itself be too wide."], "structure": {"cell": {"a": 9.635, "b": 2.89, "c": 5.089, "beta": 100.28}, "sites": [["Li", "4i", 0.2454, 0, 0.7524], ["Al", "2a", 0, 0, 0], ["Rh", "2d", 0, 0.5, 0.5], ["O", "4i", 0.1134, 0, 0.3474], ["O", "4i", 0.3906, 0, 0.1138]], "relaxed_in": "r²SCAN", "starting_structure": "a calculated one, made by putting other elements into a structure from the Materials Project or the Crystallography Open Database and relaxing it with the learned potential PET-OMat"}, "values": {"r²SCAN_gap_without_the_coupling_eV": 2.02, "r²SCAN_gap_with_the_coupling_eV": 2.02, "valence_top_at": "near k = (0.42, 0.5, 0)", "conduction_bottom_at": "zone-boundary point k = (1, 0, −0.5)", "valence_spin_splitting_meV": 0, "valence_spin_splitting_coefficient_α_eV_Å": 0, "conduction_spin_splitting_meV": 0, "conduction_spin_splitting_coefficient_α_eV_Å": 0}, "ground_state": {"method": "r²SCAN", "program": "dft", "energy_above_hull_meV_per_atom": 7, "magnetic_order": "none"}, "notes_on_the_results": {"notes": ["Without the coupling, neither edge is a threefold level that lies clear of the other bands, so no split-off energy is given."]}, "run_times": {"this_property": ["r²SCAN+SOC single point with band energies (8 atoms, 128 k-points, with a search for the band edges over many further k-points): 6 s on 16 vCPUs (Intel Xeon)."]}}